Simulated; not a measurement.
{"series": "SiCl2OCH(CH2N(CH3)2)(CH3)* → SiClOCH(CH2N(CH3)2)(CH3)* + Cl*, on the clean faces of conductors", "what_changes": "the face", "about": "These values are gathered from the members' own records, and the series may have further members that aren't given here. A pair of members is compared in the methods that have both. The methods disagree on it if two put it in opposite orders, each by more than any stated margin, and it's otherwise too close to tell if one is within that margin. Signs are counted likewise. A percentage is null where the mean size is within the margin. Agreement between methods doesn't show that they're right.", "quantities": [{"quantity": "the reaction's energy, in eV"}, {"quantity": "the barrier, as the rise from the reactants to the highest of them, the top and the products, in eV", "methods_and_checks": ["Plane-wave PAW DFT. rev-vdW-DF2 made the structures and vibrations, from starts that learned potentials proposed, and r²SCAN+rVV10, optB88-vdW and RPBE are single points on those structures. optB88-vdW is close kin to rev-vdW-DF2, so their agreement shows little, and RPBE has no dispersion, so it binds large fragments too weakly. A star marks what is adsorbed. Each fragment is alone in its cell on a clean face, where a film that grows is crowded and rough. Energies are electronic, with no zero-point energy unless they say so. Against 15 barriers of small molecules on Ru, Rh, Ir and NiAl, derived from measurements (three are those of functionals that match molecular beams, one of them RPBE), the mean absolute error was 0.41 eV (46% of the mean size) in rev-vdW-DF2, 0.50 (55%) in r²SCAN+rVV10, 0.35 (39%) in optB88-vdW and 0.16 (18%) in RPBE. On average rev-vdW-DF2 put the 7 from the gas 0.56 eV (77%) too low, the 5 splittings on the surface 0.29 eV (31%) too low and the 3 recombinations 0.28 eV (22%) too high. In rev-vdW-DF2, 29 differences between them of over 0.2 eV (0.87 on average) were 58% off, and 86% had the right sign. So rev-vdW-DF2 missed our pass mark (0.2 eV and 25%, with differences under 50% off and 85% right in sign). RPBE met it. Trends between faces are barely tested. No measured case had a halogen, a precursor or a large ligand, or was on Mo or a silicide."], "members": [{"member": "NiSi(010)", "note": "SiCl2OCH(CH2N(CH3)2)(CH3)* moves distant atoms of the slab by up to 0.41 Å, so its energy may include a change of the face itself. The top moves distant atoms of the slab by up to 0.49 Å, so its energy may include a change of the face itself. ", "rev-vdW-DF2": 0.6, "r²SCAN+rVV10": 0.67, "optB88-vdW": 0.61}, {"member": "NiSi(111)", "r²SCAN+rVV10": 0.17, "optB88-vdW": 0.2}, {"member": "NiSi₂(111)", "rev-vdW-DF2": 0.9, "r²SCAN+rVV10": 1.08, "optB88-vdW": 0.89}, {"member": "δ-Ni₂Si(100)", "rev-vdW-DF2": 0.22, "r²SCAN+rVV10": 0.26, "optB88-vdW": 0.22}]}]}